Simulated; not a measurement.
{"formula": "TbHP4O12", "space_group": "P2_1/c", "property": "band gap under pressure", "method": {"name": "r²SCAN, from cells of slightly less and more volume with the shape and atoms relaxed, at 0 K", "program": "our DFT code", "known_error": "In our tests of r²SCAN on nine mostly stiff crystals without moments, the gap's dE/d ln V was on average 1.0 eV from the measured one and its dE/dP 7 meV per GPa, though a soft crystal's error per GPa can be many times that; none of those tests used our PAW files with 4f in the core."}, "notes": ["With 4f held in the core, the band edges are those of the other electrons, and the real crystal may have a 4f level between them.", "The remaining notes are on the crystal's structure and ground state.", "Tb is calculated as trivalent, with its 4f electrons held in the core, so their moment and levels are left out. Its PAW file is pslibrary's, regenerated with an added f projector that was set by agreement with VASP.", "Tb's filled 4f level can really lie above the anions' bands, and narrow the gap greatly.", "The gap in r²SCAN is usually too narrow, unless a real 4f level lies inside it."], "structure": {"cell": {"a": 13.694, "b": 7.142, "c": 9.68, "beta": 101.39}, "sites": [["Tb", "4e", 0.23, 0.0577, 0.0601], ["H", "4e", 0.2898, 0.6378, 0.9461], ["P", "4e", 0.0941, 0.1022, 0.7121], ["P", "4e", 0.1122, 0.7128, 0.7949], ["P", "4e", 0.3995, 0.15, 0.8106], ["P", "4e", 0.4011, 0.6788, 0.1267], ["O", "4e", 0.0149, 0.6755, 0.8572], ["O", "4e", 0.0813, 0.619, 0.1876], ["O", "4e", 0.1156, 0.1414, 0.8664], ["O", "4e", 0.1347, 0.5497, 0.7106], ["O", "4e", 0.1628, 0.1697, 0.6225], ["O", "4e", 0.1912, 0.7269, 0.4174], ["O", "4e", 0.3342, 0.6846, 0.675], ["O", "4e", 0.3385, 0.0782, 0.9092], ["O", "4e", 0.3544, 0.5753, 0.9897], ["O", "4e", 0.3591, 0.2124, 0.2002], ["O", "4e", 0.4444, 0.5261, 0.2388], ["O", "4e", 0.4992, 0.729, 0.5948]], "relaxed_in": "r²SCAN", "starting_structure": "a measured one from the Crystallography Open Database"}, "values": {"gap_slope_with_pressure_meV_per_GPa": 79.6, "gap_slope_with_log_volume_eV": -2.84, "least_direct_gap_slope_with_log_volume_eV": -3.36, "hydrostatic_bulk_modulus_GPa": 35.6}, "ground_state": {"method": "r²SCAN", "program": "our DFT code", "energy_above_hull_meV_per_atom": 0, "band_gap_eV": 6.52, "magnetic_order_without_4f_moments": "none"}, "notes_on_the_results": {"notes": ["With 2% less and more volume (steps of 0.02 in ln V), and the shape and atoms relaxed, the pressure changes by +0.74 and −0.69 GPa, which is a bulk modulus of 35.6 GPa. Each 1% of volume changes a by 0.22%, b by 0.38% and c by 0.44%, and the angles too.", "The r²SCAN gap changes by +55 meV when squeezed and by −58 meV when stretched, so dE/d ln V is −2.84 eV and dE/dP is 79.6 meV per GPa.", "The least direct gap changes by +64 meV when squeezed and by −70 meV when stretched, so its dE/d ln V is −3.36 eV and its dE/dP is 94.4 meV per GPa."]}, "run_times": {"this_property": ["Our DFT code, r²SCAN relaxation in a fixed cell, 7 runs (72 atoms, 50 k-points): from 65 s (8 steps) to 3.1 min (9 steps) on 16 vCPUs, summing to 14 min.", "Our DFT code, r²SCAN single point with band energies, 3 runs (72 atoms, 12 k-points, bands at 42 k-points): 27 to 64 s each on 16 vCPUs, summing to 2.3 min.", "Together these used 4.4 vCPU-hours."]}}